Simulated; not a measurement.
{"formula": "AcCoRhO6", "space_group": "P312", "property": "Bader charges", "method": {"name": "r²SCAN+U (U = 2.3 eV on Co), with Bader's analysis of the density", "program": "our DFT code", "known_error": "In our tests on over 100 crystals, our DFT code's and VASP's mean charges of an element differed by 0.01 e in the median, and by about 0.3 e at most, in perchlorates, where our DFT code's match a calculation with all the electrons."}, "notes": ["A Bader charge is not an oxidation state: in a salt it's usually smaller, and in an alloy it also counts how the atoms share the space.", "Our own script averages the atoms' charges, and gives any maximum of the density on a bond between two like atoms of a non-metal or metalloid to those atoms.", "The values leave out spin–orbit coupling.", "The remaining notes are on the crystal's structure and ground state.", "The magnetic orders were compared without spin–orbit coupling, which is strong on Rh, and can change which is lowest.", "r²SCAN+U can choose the wrong magnetic order, or give one to a crystal that really has none."], "caution": "The crystal's structure or ground state is in some doubt; see the notes after the results.", "structure": {"cell": {"a": 5.053, "c": 5.357}, "sites": [["Co", "1a", 0, 0, 0], ["Rh", "1c", "1/3", "2/3", 0], ["Ac", "1f", "2/3", "1/3", 0.5], ["O", "6l", 0.0412, 0.3262, 0.8021]], "relaxed_in": "r²SCAN+U (U = 2.3 eV on Co)", "starting_structure": "a calculated one from the Alexandria database"}, "values": {"mean_charges_e": {"Co": 1.59, "Rh": 1.93, "Ac": 2.42, "O": -0.99}, "mean_basin_volumes_Å3": {"Co": 6.9, "Rh": 9.9, "Ac": 22.2, "O": 13.2}}, "ground_state": {"method": "r²SCAN+U", "program": "our DFT code", "energy_above_hull_meV_per_atom": 73, "magnetic_order": "antiferromagnetic"}, "notes_on_the_results": {"notes": ["The remaining notes are on the crystal's structure and ground state.", "The crystal has moments on Rh, which has no U, and in our tests on such compounds so narrow a gap in r²SCAN+U was typically a seventh of HSE06's."]}, "run_times": {"this_property": ["Our DFT code, r²SCAN+U single point with Bader charges (18 atoms, 500 k-points, spin-polarised): 51 s on 16 vCPUs (Intel Xeon)."]}}